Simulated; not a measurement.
{"formula": "KSb4F13", "space_group": "I4/m", "property": "spin–orbit splittings at the band edges", "method": {"name": "r²SCAN with spin–orbit coupling", "program": "dft", "known_error": "In our tests on 11 semiconductors with no atom heavier than tellurium, r²SCAN's split-off energies were typically 5% under the measured ones (in Carrier and Wei, arXiv:cond-mat/0403409), while its gaps are usually too narrow, and its spin splittings have had only one test against measurement (Sakano et al., arXiv:1205.3005)."}, "notes": ["The bands, and so the gap, were made self-consistent with spin–orbit coupling, with no atom moved.", "The crystal has an inversion, which with time reversal keeps every level twofold, so no band's spins are split.", "Coordinates of k are in the reciprocal axes of the conventional cell.", "The remaining notes are on the crystal's structure and ground state.", "A real form can lie above another if it is made at high pressure or temperature. DFT can also misrank two forms, as r²SCAN puts rutile above anatase, and hcp Co above bcc.", "The gap of a halide in r²SCAN+rVV10 is typically 25 to 35% too narrow, by our tests."], "caution": "The crystal's structure or ground state is in some doubt; see the notes after the results.", "values": {"r²SCAN_gap_without_the_coupling_eV": 5.15, "r²SCAN_gap_with_the_coupling_eV": 5.11, "valence_top_at": "zone-boundary point k = (0.5, 0.5, 0.5)", "conduction_bottom_at": "near k = (0, 0, 0.46)", "valence_spin_splitting_meV": 0, "valence_spin_splitting_coefficient_α_eV_Å": 0, "conduction_spin_splitting_meV": 0, "conduction_spin_splitting_coefficient_α_eV_Å": 0}, "structure": {"cell": {"a": 9.913, "c": 5.556}, "sites": [["K", "2a", 0, 0, 0], ["Sb", "8h", 0.2256, 0.4944, 0], ["F", "2b", 0, 0, 0.5], ["F", "8h", 0.0683, 0.6178, 0], ["F", "16i", 0.1123, 0.2041, 0.2516]], "relaxed_in": "r²SCAN+rVV10", "starting_structure": "a calculated one from the Materials Project"}, "ground_state": {"method": "r²SCAN+rVV10", "program": "dft", "energy_above_hull_meV_per_atom": 63, "magnetic_order": "none"}, "notes_on_the_results": {"notes": ["Without the coupling, the valence edge at the zone-boundary point k = (0.5, 0.5, 0.5) has three levels within 259 meV. With it, the second pair of levels there lies 253 meV lower than the first, and the third 263 meV lower. The closest fit to one threefold level has a split-off energy of 16 meV. That doesn't count as a value, since unrelated levels can fit so small an energy by chance.", "Without the coupling, the conduction edge isn't a threefold level that lies clear of the other bands, so it gets no split-off energy.", "The remaining notes are on the crystal's structure and ground state.", "The crystal lies 63 meV per atom above another structure of this formula, one from the Materials Project in space group I-4."]}, "run_times": {"this_property": ["r²SCAN single point, 2 runs (18 atoms): 11 s (32 k-points) and 13 s (160 k-points) on 4 vCPUs (AMD EPYC).", "r²SCAN single point with band energies (18 atoms, 32 k-points, bands at 46 k-points): 7 s on 16 vCPUs (AMD EPYC).", "r²SCAN single point with band energies, 2 runs (18 atoms, 32 k-points): 14 s (bands at 25 k-points) and 17 s (bands at 30 k-points) on 4 vCPUs (AMD EPYC).", "r²SCAN+SOC single point with band energies (18 atoms, 32 k-points, with a search for the band edges over many further k-points): 11 s on 16 vCPUs (AMD EPYC).", "Together these used 8.5 vCPU-minutes."]}}